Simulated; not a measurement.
{"material": "ZrO2 with Nb on 3.12% of the cation sites and N on 1.56% of the anion sites, stress-free", "wanted": "its permittivity, stiffness and piezoelectric constants", "series": ["Fluorite oxides with 1 Nb on cation sites and 1 N on anion sites, in a cell of 32 formula units, stress-free: the host changes", "ZrO2 with 1 X on cation sites and 1 N on anion sites, in a cell of 32 formula units, stress-free: the element X changes", "ZrO2 with n Nb on cation sites and n N on anion sites, in a cell of 32 formula units, stress-free: the number n changes"], "method": "Plane-wave PAW DFT in our DFT code, at 0 K, in a neutral periodic cell of 32 formula units, Zr31NbO63N, with a smooth cutoff centred at 570 eV (510 in HSE06). Structures were searched with the learned potential PET-MAD, and relaxed on the forces of r²SCAN+rVV10. The cations are in one fixed quasi-random arrangement. Vacancies and guest anions are on the lowest sites that a search of each stress-free phase found. The search for the tetragonal phase leans against forms in which Hf and Zr lose their eighth bond, so such a form can lie lower. The cell's edges are relaxed and its angles held, but for the monoclinic one. Values in r²SCAN, PBEsol, LDA and HSE06 are each relaxed again in that functional, on its own lattice. Gaps are between the last filled and the first empty level on four k-points that include Γ, after a search for lower electronic states. Optical permittivities and Born charges are by perturbation theory, on k-points that our DFT code refines. The ions' harmonic response, the stiffness and the Berry phases are by finite differences on the k-point (¼, ¼, ¼), and in HSE06 on those four points.", "definitions": "Permittivities are relative and at fixed strain, stiffnesses are at fixed field, and piezoelectric constants are the proper ones. All are those of one domain, with no part from moving walls, hopping defects or a change of phase. Axes 1, 2 and 3 are x, y and z, which lie along or near each cell's a, b and c. In the polar phase a is the long axis, and c points along the polarisation as counted from the fluorite structure. The tetragonal phase has a cell like the fluorite's, and its fourfold axis is that of its largest shift, which is usually a. d33f is along c, with the plane across it clamped. A mean is a third of the trace. The effective polar frequency is that at which one vibration with all the Born charges' strength would give the ions' part of the permittivity. The shifts are means along axis 3, for a field or a strain along it, and linearity is tested only there. Coordinations are Hoppe's effective ones.", "known_errors": ["Mean errors of r²SCAN+rVV10 against measurements at room temperature, with marks that were set beforehand: monoclinic and polar fluorites' static permittivity, 17% on 4 values (mark 25%); bulk yttria-stabilised zirconia's static permittivity, 21% on 4 values (mark 20%) and 44% on 1 change with doping, which misses; doped tetragonal and cubic films' static permittivity, 41% on 6 values (mark 25%), which misses; yttria-stabilised zirconia's optical permittivity, 9% on 1 value (mark 10%).", "For HfO2 and its alloys alone, the sizes were off by these amounts: static permittivity −31 to +145% (8 values).", "For ZrO2 and its alloys alone, the sizes were off by these amounts: static permittivity −11 to +27% (6 values); optical permittivity +9% (1 value).", "Laboratories differ by up to about half on these permittivities. Stiffnesses, piezoelectric constants, strained films and uncompensated vacancies weren't checked against measurements.", "Against denser k-meshes, in one or two doped cells, the semilocal permittivities, stiffnesses and e33 moved by 0.2% at most, and the shears' e by under 2%, but the one k-point splits tetragonal HfO2's two equal principal values by up to 6%.", "In 16 polar cells VASP, along our DFT code's patterns of shifts, differed on average by 2.9% in the ions' part of ε33, 3.7% in e33 and 0.6% in C33.", "In 3 doped hafnias, the standard deviation between two or three quasi-random arrangements was 0 to 2% in the monoclinic phase's mean static permittivity, 1 to 5% in the polar one's, 18 to 39% in the tetragonal one's and 7 to 43% in e33.", "In 5 doped zirconias, the standard deviation between two or three quasi-random arrangements was 0 to 1% in the monoclinic phase's mean static permittivity, 1 to 10% in the polar one's, 2 to 7% in the tetragonal one's and 3 to 32% in e33."], "phases": {"polar orthorhombic (Pca2₁)": {"mean_static_permittivity": {"r²SCAN+rVV10": 25.6, "r²SCAN": 26.5, "PBEsol": 27.0, "LDA": 25.1, "HSE06": 25.5}, "static_permittivity_11_22_33": {"r²SCAN+rVV10": [21.6, 27.5, 27.9], "r²SCAN": [21.9, 28.7, 28.9], "PBEsol": [22.8, 29.6, 28.5], "LDA": [21.5, 27.4, 26.3], "HSE06": [21.0, 27.5, 27.8]}, "mean_optical_permittivity": {"r²SCAN+rVV10": 5.16, "r²SCAN": 5.14, "PBEsol": 5.64, "LDA": 5.62, "HSE06": 4.77}, "e33_C_per_m2": {"r²SCAN+rVV10": -1.65, "r²SCAN": -1.5, "PBEsol": -1.54, "LDA": -1.73, "HSE06": -1.44}, "e31_C_per_m2": {"r²SCAN+rVV10": -1.88, "r²SCAN": -2.19, "PBEsol": -1.73, "LDA": -1.32, "HSE06": -2.28}, "e32_C_per_m2": {"r²SCAN+rVV10": -2.02, "r²SCAN": -2.04, "PBEsol": -1.89, "LDA": -1.78, "HSE06": -1.96}, "e15_C_per_m2": {"r²SCAN+rVV10": -0.3, "r²SCAN": -0.35, "PBEsol": -0.3, "LDA": -0.22, "HSE06": -0.37}, "e24_C_per_m2": {"r²SCAN+rVV10": 0.77, "r²SCAN": 0.79, "PBEsol": 0.82, "LDA": 0.81, "HSE06": 0.7}, "d33_pm_per_V": {"r²SCAN+rVV10": -2.4, "r²SCAN": -1.7, "PBEsol": -2.2, "LDA": -3.2, "HSE06": -1.5}, "d31_pm_per_V": {"r²SCAN+rVV10": -3.1, "r²SCAN": -4.6, "PBEsol": -2.8, "LDA": -1.1, "HSE06": -5.2}, "d32_pm_per_V": {"r²SCAN+rVV10": -3.3, "r²SCAN": -3.2, "PBEsol": -3.2, "LDA": -3.0, "HSE06": -2.7}, "d15_pm_per_V": {"r²SCAN+rVV10": -3.4, "r²SCAN": -4.3, "PBEsol": -3.6, "LDA": -2.4, "HSE06": -4.6}, "d24_pm_per_V": {"r²SCAN+rVV10": 8.9, "r²SCAN": 9.2, "PBEsol": 10.1, "LDA": 9.4, "HSE06": 7.8}, "d33f_pm_per_V": {"r²SCAN+rVV10": -4.36, "r²SCAN": -3.92, "PBEsol": -4.19, "LDA": -4.59, "HSE06": -3.62}, "C11_C22_C33_GPa": {"r²SCAN+rVV10": [371, 387, 378], "r²SCAN": [347, 386, 383], "PBEsol": [362, 375, 367], "LDA": [402, 394, 378], "HSE06": [343, 402, 399]}, "C23_C13_C12_GPa": {"r²SCAN+rVV10": [126, 108, 142], "r²SCAN": [126, 100, 130], "PBEsol": [126, 111, 142], "LDA": [134, 128, 164], "HSE06": [130, 97, 128]}, "C44_C55_C66_GPa": {"r²SCAN+rVV10": [87, 89, 125], "r²SCAN": [86, 83, 119], "PBEsol": [81, 84, 120], "LDA": [87, 93, 130], "HSE06": [89, 82, 120]}, "Hill_bulk_and_shear_moduli_GPa": {"r²SCAN+rVV10": [210, 109], "r²SCAN": [202, 106], "PBEsol": [207, 104], "LDA": [225, 110], "HSE06": [205, 108]}, "gap_eV": {"r²SCAN+rVV10": 3.6, "r²SCAN": 3.63, "PBEsol": 3.2, "LDA": 3.19, "HSE06": 4.71}, "lattice_constants_A": {"r²SCAN+rVV10": [5.27, 5.055, 5.082], "r²SCAN": [5.286, 5.066, 5.096], "PBEsol": [5.255, 5.045, 5.069], "LDA": [5.211, 5.011, 5.029], "HSE06": [5.268, 5.051, 5.081]}, "what_explains_them_in_r²SCAN+rVV10": {"volume_per_cation_site_A3": 33.85, "density_g_per_cm3": 6.045, "by_element": {"Nb": {"coordination": 6.2, "bond_A": 2.053, "bader_charge_e": 2.78, "mean_born_charge_e": 6.07, "shift_against_O_pm_per_MV_per_cm": 1.11, "shift_against_O_pm_per_percent_of_strain": -1.27}, "Zr": {"coordination": 6.7, "bond_A": 2.147, "bader_charge_e": 2.69, "mean_born_charge_e": 5.39, "shift_against_O_pm_per_MV_per_cm": 0.91, "shift_against_O_pm_per_percent_of_strain": -1.2}, "O": {"coordination": 3.4, "bond_A": 2.143, "bader_charge_e": -1.34, "mean_born_charge_e": -2.7}, "N": {"coordination": 3.3, "bond_A": 2.09, "bader_charge_e": -1.57, "mean_born_charge_e": -3.26, "shift_against_O_pm_per_MV_per_cm": 0.44, "shift_against_O_pm_per_percent_of_strain": -0.63}}, "largest_shear_stress_that_the_held_shape_leaves_GPa": 0.2, "anions'_mean_polar_shift_A": 0.286, "vacancies'_and_guest_anions'_sites": [{"what": "N", "bonded_sites": ["Nb", "Zr", "Zr", "Zr"], "nearest_dopant_A": 2.2}], "effective_polar_frequency_per_cm": 306, "ions'_part_of_the_permittivity_33": {"linear": 22.8, "between fields of ±1 MV/cm": 22.8}, "with_the_ions_clamped": {"e33_C_per_m2": 0.66, "C33_GPa": 426}, "ions'_part_of_e33_C_per_m2": {"linear": -2.31, "between strains of ±0.5%": -2.32}}}, "tetragonal (P4₂/nmc)": {"mean_static_permittivity": {"r²SCAN+rVV10": 49.0, "r²SCAN": 56.8, "PBEsol": 51.9, "LDA": 40.3, "HSE06": 52.9}, "static_permittivity's_principal_values": {"r²SCAN+rVV10": [18.5, 63.0, 65.4], "r²SCAN": [18.3, 74.4, 77.7], "PBEsol": [19.9, 67.2, 68.6], "LDA": [20.7, 49.9, 50.3], "HSE06": [18.6, 67.5, 72.5]}, "mean_optical_permittivity": {"r²SCAN+rVV10": 5.19, "r²SCAN": 5.16, "PBEsol": 5.68, "LDA": 5.7, "HSE06": 4.81}, "Hill_bulk_and_shear_moduli_GPa": {"r²SCAN+rVV10": [193, 74]}, "gap_eV": {"r²SCAN+rVV10": 3.84, "r²SCAN": 3.85, "PBEsol": 3.43, "LDA": 3.44, "HSE06": 4.95}, "lattice_constants_A": {"r²SCAN+rVV10": [5.203, 5.08, 5.08], "r²SCAN": [5.23, 5.091, 5.091], "PBEsol": [5.179, 5.068, 5.068], "LDA": [5.11, 5.031, 5.031], "HSE06": [5.204, 5.073, 5.073]}, "share_of_Hf_and_Zr_with_eight_bonds_of_those_that_vacancies_allow": {"r²SCAN+rVV10": 1.0, "r²SCAN": 1.0, "PBEsol": 1.0, "LDA": 1.0, "HSE06": 1.0}, "what_explains_them_in_r²SCAN+rVV10": {"volume_per_cation_site_A3": 33.57, "density_g_per_cm3": 6.095, "by_element": {"Nb": {"coordination": 4.4, "bond_A": 1.953, "bader_charge_e": 2.72, "mean_born_charge_e": 5.81, "shift_against_O_pm_per_MV_per_cm": 2.57}, "Zr": {"coordination": 6.7, "bond_A": 2.155, "bader_charge_e": 2.7, "mean_born_charge_e": 5.47, "shift_against_O_pm_per_MV_per_cm": 2.32}, "O": {"coordination": 3.3, "bond_A": 2.151, "bader_charge_e": -1.35, "mean_born_charge_e": -2.73}, "N": {"coordination": 2.5, "bond_A": 2.017, "bader_charge_e": -1.55, "mean_born_charge_e": -3.16, "shift_against_O_pm_per_MV_per_cm": 0.52}}, "anions'_mean_tetragonal_shift_along_a_b_c_A": [0.27, 0.02, 0.02], "vacancies'_and_guest_anions'_sites": [{"what": "N", "bonded_sites": ["Nb", "Zr", "Zr", "Zr"], "nearest_dopant_A": 2.1}], "effective_polar_frequency_per_cm": 211, "ions'_part_of_the_permittivity_33": {"linear": 58.8, "between fields of ±1 MV/cm": 58.7}}}, "monoclinic (P2₁/c)": {"mean_static_permittivity": {"r²SCAN+rVV10": 20.3, "r²SCAN": 20.6, "PBEsol": 21.1, "LDA": 20.0, "HSE06": 19.8}, "static_permittivity's_principal_values": {"r²SCAN+rVV10": [16.3, 21.6, 23.1], "r²SCAN": [16.7, 21.9, 23.3], "PBEsol": [17.0, 22.3, 24.0], "LDA": [16.1, 21.1, 22.8], "HSE06": [16.3, 20.8, 22.2]}, "mean_optical_permittivity": {"r²SCAN+rVV10": 5.0, "r²SCAN": 4.96, "PBEsol": 5.42, "LDA": 5.42, "HSE06": 4.61}, "Hill_bulk_and_shear_moduli_GPa": {"r²SCAN+rVV10": [173, 93]}, "gap_eV": {"r²SCAN+rVV10": 3.6, "r²SCAN": 3.62, "PBEsol": 3.2, "LDA": 3.2, "HSE06": 4.67}, "lattice_constants_A": {"r²SCAN+rVV10": [5.294, 5.125, 5.224], "r²SCAN": [5.332, 5.149, 5.217], "PBEsol": [5.297, 5.123, 5.203], "LDA": [5.243, 5.082, 5.174], "HSE06": [5.323, 5.144, 5.19]}, "what_explains_them_in_r²SCAN+rVV10": {"angles_deg": [90.0, 90.0, 99.2], "volume_per_cation_site_A3": 34.97, "density_g_per_cm3": 5.85, "by_element": {"Nb": {"coordination": 6.3, "bond_A": 2.058, "bader_charge_e": 2.77, "mean_born_charge_e": 6.01, "shift_against_O_pm_per_MV_per_cm": 0.75}, "Zr": {"coordination": 6.7, "bond_A": 2.142, "bader_charge_e": 2.68, "mean_born_charge_e": 5.32, "shift_against_O_pm_per_MV_per_cm": 0.57}, "O": {"coordination": 3.4, "bond_A": 2.14, "bader_charge_e": -1.34, "mean_born_charge_e": -2.66}, "N": {"coordination": 3.4, "bond_A": 2.114, "bader_charge_e": -1.59, "mean_born_charge_e": -3.23, "shift_against_O_pm_per_MV_per_cm": 0.04}}, "largest_shear_stress_that_the_held_shape_leaves_GPa": 0.2, "vacancies'_and_guest_anions'_sites": [{"what": "N", "bonded_sites": ["Nb", "Zr", "Zr", "Zr"], "nearest_dopant_A": 2.2}], "effective_polar_frequency_per_cm": 349, "ions'_part_of_the_permittivity_33": {"linear": 16.5, "between fields of ±1 MV/cm": 16.5}}}}, "changes": {"from": "ZrO2, stress-free", "the polar phase's mean static permittivity": {"r²SCAN+rVV10": 0.6, "r²SCAN": 0.7, "PBEsol": 0.6, "LDA": 0.6, "HSE06": 0.7, "methods_agree_on_the_sign": "yes"}, "the polar phase's e33, in C/m²": {"r²SCAN+rVV10": 0.01, "r²SCAN": -0.02, "PBEsol": 0.02, "LDA": 0.05, "HSE06": -0.03, "methods_agree_on_the_sign": "no"}, "the polar phase's d33 with its plane clamped, in pm/V": {"r²SCAN+rVV10": 0.07, "r²SCAN": -0.02, "PBEsol": 0.1, "LDA": 0.17, "HSE06": -0.06, "methods_agree_on_the_sign": "no"}, "the tetragonal phase's mean static permittivity": {"r²SCAN+rVV10": 0.3, "r²SCAN": 0.0, "PBEsol": 0.4, "LDA": 0.1, "HSE06": 0.6, "methods_agree_on_the_sign": "too close to tell"}, "the monoclinic phase's mean static permittivity": {"r²SCAN+rVV10": 0.5, "r²SCAN": 0.5, "PBEsol": 0.5, "LDA": 0.5, "HSE06": 0.6, "methods_agree_on_the_sign": "yes"}}, "r²SCAN+rVV10_structure_of_the_polar_phase": {"cell_A": [[10.541, 0.0, 0.0], [0.0, 10.11, 0.0], [0.0, 0.0, 10.163]], "fractional_positions": {"Nb": "0.9908 0.9850 0.9959", "Zr": "0.9844 0.9915 0.5002; 0.0152 0.7613 0.7518; 0.0165 0.7578 0.2520; 0.9847 0.4917 0.9999; 0.9849 0.4924 0.5005; 0.0148 0.2585 0.7500; 0.0143 0.2581 0.2508; 0.7645 0.9926 0.7508; 0.7665 0.9935 0.2474; 0.7343 0.7575 0.9991; 0.7343 0.7593 0.4999; 0.7653 0.4919 0.7503; 0.7653 0.4911 0.2506; 0.7354 0.2570 0.9996; 0.7344 0.2590 0.5007; 0.4846 0.9909 0.0002; 0.4844 0.9914 0.5004; 0.5145 0.7587 0.7501; 0.5157 0.7583 0.2506; 0.4843 0.4917 0.0000; 0.4840 0.4918 0.4997; 0.5146 0.2590 0.7498; 0.5155 0.2588 0.2498; 0.2639 0.9908 0.7517; 0.2662 0.9915 0.2519; 0.2324 0.7615 0.0006; 0.2344 0.7587 0.5013; 0.2646 0.4925 0.7501; 0.2648 0.4912 0.2477; 0.2362 0.2565 0.9969; 0.2343 0.2585 0.5000", "O": "0.8640 0.8595 0.8756; 0.8832 0.8570 0.6243; 0.8656 0.8555 0.3717; 0.8921 0.8596 0.1191; 0.9320 0.5922 0.8227; 0.8162 0.5908 0.5698; 0.9332 0.5895 0.3203; 0.8169 0.5914 0.0716; 0.8654 0.3566 0.8742; 0.8838 0.3570 0.6246; 0.8662 0.3549 0.3742; 0.8850 0.3549 0.1238; 0.9341 0.0910 0.8259; 0.8173 0.0917 0.5719; 0.9336 0.0901 0.3200; 0.8164 0.0876 0.0661; 0.6151 0.8946 0.8744; 0.6338 0.8947 0.6248; 0.6161 0.8945 0.3742; 0.6363 0.8919 0.1244; 0.6834 0.6609 0.8195; 0.5659 0.6608 0.5684; 0.6832 0.6592 0.3196; 0.5661 0.6600 0.0689; 0.6155 0.3941 0.8742; 0.6337 0.3947 0.6243; 0.6159 0.3938 0.3746; 0.6350 0.3934 0.1243; 0.6833 0.1610 0.8184; 0.5663 0.1603 0.5691; 0.6846 0.1599 0.3190; 0.5669 0.1587 0.0699; 0.3665 0.8550 0.8750; 0.3833 0.8564 0.6253; 0.3665 0.8553 0.3752; 0.3841 0.8562 0.1252; 0.4341 0.5892 0.8180; 0.3165 0.5901 0.5696; 0.4333 0.5891 0.3180; 0.3155 0.5886 0.0676; 0.3653 0.3563 0.8743; 0.3836 0.3559 0.6239; 0.3650 0.3561 0.3736; 0.3849 0.3550 0.1235; 0.4331 0.0907 0.8208; 0.3157 0.0897 0.5672; 0.4342 0.0901 0.3191; 0.3155 0.0895 0.0695; 0.1336 0.8946 0.6246; 0.1164 0.8938 0.3762; 0.1330 0.8948 0.1287; 0.1830 0.6606 0.8196; 0.0665 0.6604 0.5694; 0.1841 0.6596 0.3202; 0.0685 0.6563 0.0743; 0.1148 0.3945 0.8741; 0.1337 0.3946 0.6239; 0.1150 0.3940 0.3733; 0.1343 0.3858 0.1230; 0.1856 0.1646 0.8139; 0.0653 0.1604 0.5685; 0.1827 0.1600 0.3174; 0.0631 0.1476 0.0631", "N": "0.1103 0.9002 0.8805"}}, "run_times": ["one phase's search with PET-MAD, and its r²SCAN+rVV10 relaxations in our DFT code, 6 runs (96 atoms): 482 to 2,424 s each on 8 vCPUs (AMD EPYC, Intel Xeon).", "r²SCAN+rVV10 relaxations and responses to fields and strains, for 3 phases, in our DFT code (96 atoms): 4,168 s on 16 vCPUs (AMD EPYC).", "the phases relaxed again in r²SCAN, in our DFT code, with steps from PET-MAD (96 atoms): 175 s on 8 vCPUs (Intel Xeon).", "r²SCAN relaxations and responses to fields and strains, for 3 phases, in our DFT code (96 atoms): 2,658 s on 16 vCPUs (AMD EPYC 9755).", "the phases relaxed again in PBEsol, in our DFT code, with steps from PET-MAD (96 atoms): 454 s on 8 vCPUs (Intel Xeon).", "PBEsol relaxations and responses to fields and strains, for 3 phases, in our DFT code (96 atoms): 2,757 s on 8 vCPUs (Intel Xeon).", "the phases relaxed again in LDA, in our DFT code, with steps from PET-MAD (96 atoms): 348 s on 8 vCPUs (Intel Xeon).", "LDA relaxations and responses to fields and strains, for 3 phases, in our DFT code (96 atoms): 1,220 s on 16 vCPUs (Intel Xeon 6975P-C).", "HSE06 relaxations and responses to fields and strains, for 3 phases, in our DFT code (96 atoms): 355 s on one H100."]}